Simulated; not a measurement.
{"step": "SiClI2* → SiClI* + I*", "face": "tetragonal WSi₂(112)", "about": "Part of a network of reactions for the thermal atomic layer deposition of WSi2 on itself. The slab was cut from the crystal at rev-vdW-DF2's lattice (a = 3.226, c = 7.858 Å), and is 8.4 Å thick, with its lowest 57% of atoms held and Si outermost. In rev-vdW-DF2 it had the lowest surface energy of 19 endings of 9 low-index faces that aren't polar, each in its smallest cell, at chemical potentials midway between those of the film's equilibria with its two neighbouring solids. In rev-vdW-DF2's tests of this slab with Cl, CO and an adatom, a finer k-mesh than the energies' moved an energy of adsorption by up to 0.005 eV (0.3%), a wider cell (where the site was the same) by 0.04 eV (2.4%), and more held layers by 0.09 eV (5.5%), where the percentages are of those energies' mean size. Its outer atoms shift off their symmetric places, in patterns that lie within 0.02 eV a cell of one another. The film is taken to be this form of the crystal, though it may grow in another, or be amorphous.", "method": "Plane-wave PAW DFT in our DFT code. rev-vdW-DF2 made the structures and vibrations, from starts that learned potentials proposed, and r²SCAN+rVV10, optB88-vdW and RPBE are single points on those structures. optB88-vdW is close kin to rev-vdW-DF2, so their agreement shows little, and RPBE has no dispersion, so it binds large fragments too weakly. A star marks what is adsorbed. Each fragment is alone in its cell on a clean face, where a film that grows is crowded and rough. Energies are electronic, with no zero-point energy unless they say so. The slab is W24Si60, with its lowest 48 atoms held, in a cell of 1.24 nm² by 25 Å, with a dipole correction. Its k-mesh is 2×2 shifted for structures and 3×3 for energies, which are extrapolated from a Gaussian smearing of 0.2 eV. Each energy had a search for lower electronic states. rev-vdW-DF2's also tested for a magnet, and the other methods have spin only where it found one. Wavenumbers are with the slab held still, so by the reduced mass the stretch of a bond to one of its atoms is too low, by up to about half where that atom is much the lighter. Reactants and products are each at their lowest found, and apart, from runs that aren't among those timed here. Atoms count as bonded within 1.22 times the sum of their covalent radii plus 0.1 Å, and hollows of different stacking aren't told apart.", "search": "The learned potential PET-MAD began 18 scans and 40 guesses with the bonds half made, and refined the lowest, which it also tried at 24 other places. Another learned potential climbed from 32 copies of the lowest tops. DFT tried 1 of the lowest paths, and a lower one may exist. Moves between sites and conformers are taken to be faster than the step. One calculator jumped between all these structures, which is the likely cause of any warning on its trajectory's energy.", "known_errors": ["Against 15 barriers of small molecules on Ru, Rh, Ir and NiAl, derived from measurements (three are those of functionals that match molecular beams, one of them RPBE), the mean absolute error was 0.41 eV (46% of the mean size) in rev-vdW-DF2, 0.50 (55%) in r²SCAN+rVV10, 0.35 (39%) in optB88-vdW and 0.16 (18%) in RPBE. On average rev-vdW-DF2 put the 7 from the gas 0.56 eV (77%) too low, the 5 splittings on the surface 0.29 eV (31%) too low and the 3 recombinations 0.28 eV (22%) too high. In rev-vdW-DF2, 29 differences between them of over 0.2 eV (0.87 on average) were 58% off, and 86% had the right sign. So rev-vdW-DF2 missed our pass mark (0.2 eV and 25%, with differences under 50% off and 85% right in sign). RPBE met it. Trends between faces are barely tested. No measured case had a halogen, a precursor or a large ligand, or was on Mo or a silicide.", "A random 162 steps were searched again on PET-MAD alone, about three times as hard and from another seed. In rev-vdW-DF2 its top was over 0.1 eV lower (about 14% of a typical barrier) in 24, and that much higher in 11. Only 10 of the lower ones were converged saddles that lead to the products, and those were at most 0.5 eV lower.", "As a test of the program alone, VASP made r²SCAN+rVV10 single points on the same structures for 1099 steps of smaller fragments without spin. Its barriers differed from our DFT code's by a mean 0.004 eV (0.6% of their mean size), and by at most 0.03."], "outcome": "The top is a saddle that was converged on DFT's forces, with a negative curvature along its mode. DFT relaxations from its two sides gave the structures before and after it. Those could stop at 0.05 eV/Å, so either may be a shelf and no true minimum.", "top_above_the_reactants_eV": {"rev-vdW-DF2": -0.01, "r²SCAN+rVV10": 0.02, "optB88-vdW": 0.13, "RPBE": 0.29, "range": "0.30 eV, 267% of their mean size (0.14 eV without RPBE)"}, "reaction_energy_eV": {"rev-vdW-DF2": -0.52, "r²SCAN+rVV10": -0.61, "optB88-vdW": -0.45, "RPBE": -0.4, "range": "0.21 eV, 42% of their mean size (0.16 eV without RPBE)", "signs": "agree"}, "rates": {"about": "By transition-state theory, at kT/h over the highest in free energy of the top and the two sides, with no tunnelling, diffusion or count of equivalent paths. Where two fragments meet, a constant is per site, and is to be multiplied by both coverages. The adsorbate's atoms vibrate harmonically on a rigid slab, with imaginary modes and those under 50 cm⁻¹ raised to that, which understates the entropy of what is loosely bound.", "°C": [200, 300, 400], "forward": {"rev-vdW-DF2_zero_point_change_to_the_top_eV": -0.02, "rev-vdW-DF2_prefactor_over_the_top_at_300_°C_per_s": "1.8e+12", "log10_rate_constant_per_s": {"rev-vdW-DF2": [12.6, 12.5, 12.5], "r²SCAN+rVV10": [12.2, 12.3, 12.3], "optB88-vdW": [11.1, 11.3, 11.5], "RPBE": [9.4, 9.9, 10.3], "range": [3.2, 2.6, 2.2], "range_without_RPBE": [1.5, 1.2, 1.0]}}, "backward": {"rev-vdW-DF2_zero_point_change_to_the_top_eV": -0.02, "rev-vdW-DF2_prefactor_over_the_top_at_300_°C_per_s": "2.4e+12", "log10_rate_constant_per_s": {"rev-vdW-DF2": [7.1, 8.0, 8.7], "r²SCAN+rVV10": [5.8, 7.0, 7.8], "optB88-vdW": [6.4, 7.5, 8.2], "RPBE": [5.2, 6.5, 7.3], "range": [1.9, 1.5, 1.4], "range_without_RPBE": [1.3, 1.0, 0.9]}}}, "in_rev-vdW-DF2": {"apart": {"SiClI2*": "Si to 1 Si", "SiClI*": "Si to 1 Si and 1 W", "I*": "I to 1 Si"}, "along_the_path": {"before": {"eV_against_the_top_on_the_structures_mesh": -0.03, "parting_Si2–I3_Å": 2.7, "bonded": "Si to 2 Si and 1 W; I to 1 Si (×2)"}, "top": {"eV_against_the_top_on_the_structures_mesh": 0.0, "parting_Si2–I3_Å": 3.06, "bonded": "Si to 2 Si and 1 W; I to 1 Si (×2)"}, "after": {"eV_against_the_top_on_the_structures_mesh": -0.1, "parting_Si2–I3_Å": 3.73, "bonded": "Si to 2 Si and 1 W; I to 1 Si (×2)"}}, "at_the_top": {"bonds_to_the_slab_Å": {"Si2–W(s)": [2.45], "Si2–Si(s)": [2.63, 2.89], "I3–Si(s)": [2.6], "I4–Si(s)": [2.84]}, "own_bonds_Å": {"Cl1–Si2": 2.09, "Si2–I3": 3.06, "Si2–I4": 2.61}, "bader_charge_e": -0.46, "bader_charges_e": {"Cl1": -0.73, "Si2": 0.99, "I3": -0.39, "I4": -0.33}, "work_function_eV": {"clean": 4.63, "with_it": 4.53}, "d_band_centre_of_the_bonded_atoms_when_clean_eV": -0.31, "largest_move_of_a_slab_atom_Å": 0.39, "wavenumbers_cm-1": "29i 25 35 47 75 85 117 124 128 171 311 495", "structure_Å": "Cl1 0.00 0.00 2.37; Si2 1.62 -0.71 1.24; I3 1.11 -3.41 2.59; I4 3.58 0.11 2.75; W(s) 2.03 -1.27 -1.11; Si(s) 1.20 1.20 -0.51; Si(s) 0.71 -3.17 0.03; Si(s) 4.20 0.10 -0.02"}}, "run_times": ["a search for a fragment's poses with the learned potential PET-MAD (88 atoms): 492 s on 16 vCPUs (Intel Xeon).", "a search for a step's saddles with the learned potential PET-MAD (88 atoms): 818 s on 16 vCPUs (AMD EPYC).", "rev-vdW-DF2 search for a saddle and its ends in our DFT code, with the learned potential PET-MAD choosing the steps (88 atoms): 557 s on 16 vCPUs (Intel Xeon).", "rev-vdW-DF2 relaxation of a slab in our DFT code (84 atoms): 26 s on 16 vCPUs (AMD EPYC).", "rev-vdW-DF2 single point on a slab in our DFT code, with a search for lower electronic states, 3 runs (84 to 88 atoms): 16 to 203 s each on 16 vCPUs (AMD EPYC).", "r²SCAN+rVV10 single point on a slab in our DFT code, with a search for lower electronic states, 2 runs (84 to 88 atoms): 82 to 102 s each on 16 vCPUs (AMD EPYC).", "optB88-vdW single point on a slab in our DFT code, with a search for lower electronic states, 2 runs (84 to 88 atoms): 29 to 35 s each on 16 vCPUs (AMD EPYC).", "RPBE single point on a slab in our DFT code, with a search for lower electronic states, 2 runs (84 to 88 atoms): 19 to 48 s each on 16 vCPUs (AMD EPYC, Intel Xeon).", "searches for saddles and their ends with a learned potential, and not DFT (88 atoms): 17 s on one shared H100.", "rev-vdW-DF2 force constants of an adsorbate by finite differences in our DFT code (88 atoms): 263 s on 16 vCPUs (AMD EPYC)."]}